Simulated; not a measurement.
{"reaction": "AlMe2(NHtBu) → AlMe2(NH2) + Me2C=CH2", "what": "Loss of an alkene from NHtBu in (tert-butylamido)dimethylaluminium, in the gas", "ligands": {"Me": "methyl", "NHtBu": "tert-butylamido", "NH2": "amido"}, "about": "Each species is calculated as one uncharged molecule in vacuum, in its lowest form found, whatever its form in a real solid, liquid or vapour. Molecules are chosen to fill series, and some have never been made.", "series": ["Loss of an alkene from NHtBu in MMe2(NHtBu), in the gas", "Loss of an alkene from X in AlMe2X, in the gas", "Loss of an alkene from NHtBu in Al(NHtBu)Z2, in the gas"], "method": {"program": "The DFT code, in Gaussian basis sets, with all electrons and scalar relativity (X2C).", "structures": "Shapes, conformers and spins were searched with the learned potential OrbMol-v2. The lowest few of each spin were then relaxed in PBE0-D3(BJ), which also gave the harmonic vibrations. That used x2c-TZVPPall on C and H, and the energies' basis on other atoms.", "energies": "Single points on those structures, each with a search for lower electronic states, in x2c-TZVPPall (quadruple zeta from K on) with added diffuse functions, and with no counterpoise correction. Open shells are unrestricted, and so is a singlet where that lowers it. Each species has the spin that is lowest in ωB97M-V, which is the main method. ωB97M(2) is a double hybrid.", "CCSD(T)": "On restricted Hartree–Fock orbitals, in x2c-TZVPPall, plus MP2's change on going to x2c-QZVPPall with added diffuse functions. Hf to Hg instead have cc-pwCVTZ-PP and cc-pwCVQZ-PP, with core potentials. The valence is correlated, with any shells just under it, and the rest is frozen. It isn't extrapolated to a complete basis.", "thermal_terms": "An ideal gas at 1 bar, of rigid rotors with PBE0-D3(BJ)'s unscaled harmonic vibrations. The entropy of modes under about 100 cm⁻¹ is damped by Grimme's formula. Only one conformer counts, so entropies and free energies of floppy molecules are rough. All the methods share these terms, and the spin–orbit shift.", "charges_and_bond_orders": "Intrinsic charges and spin populations come from the DFT code's own form of intrinsic atomic orbitals, and bond orders are Wiberg–Mayer indices in similar orbitals.", "spin_orbit_coupling": "Only degenerate radicals' first-order lowering is counted, from their PBE0 orbitals, or for a free atom from the DFT code's built-in PBE atom."}, "check_against_measurements": "This kind of step is unchecked, as the check had no such case. On 16 measured enthalpies of reductive elimination (of H2, CH4, SiH4 or a halogen, mostly from groups 13 and 14), ωB97M-V is off by a mean of 11 kJ/mol (3.7%), and passes the marks that were set beforehand.", "check_of_the_search": "Of 139 random reactions that were searched again, with 2.5 times the effort and other random starts, 0 of 263 species and 2 of 32 saddles came out over 4 kJ/mol lower. The largest fall in a barrier was 41 kJ/mol (13%). The reaction enthalpies moved by a mean of 0.1 kJ/mol (0.04%). That leaves out 1 whose repeat hadn't ended.", "products_less_reactants": {"enthalpy_at_298_K_kJ_per_mol": {"ωB97M-V": 56.9, "PBE0-D3(BJ)": 63.1, "r²SCAN-D4": 56.5, "ωB97M(2)": 59.7, "CCSD(T)": 56.9}, "agreement": "The 5 values agree on its sign. They span 7 kJ/mol, or 12% of ωB97M-V's.", "its_parts_kJ_per_mol": {"ωB97M-V electronic energy": 67.2, "spin–orbit shift": 0.0, "PBE0-D3(BJ) zero-point energy": -13.3, "heating to 298 K": 3.0}, "PBE0-D3(BJ)_entropy_at_298_K_J_per_mol_K": 180, "ωB97M-V_Gibbs_energy_at_1_bar_kJ_per_mol": {"298 K": 3, "500 K": -35, "700 K": -72}, "D3(BJ)_dispersion's_part_of_PBE0's_value_kJ_per_mol": 15.7}, "barrier": {"path": "One step, in the reactant's spin, in which a hydrogen moves from the alkyl group's second carbon to the ligand's donor atom, whose bond to that group breaks. No other mechanism was searched, and one may be faster.", "search": "It's the lowest found in 24 tries with the learned potential OrbMol-v2, refined in PBE0-D3(BJ). Only the potential's own saddle, which lies close by, was followed downhill to both sides.", "check_against_measurements": "This kind of step is unchecked, as the check had no such case. A check on 9 measured activation energies (of β-hydride elimination from alkyls of B, Al and Ga, and of the decay of SiH4, Si2H6 and GeH4) missed its marks, as only 5 gave a saddle in PBE0. With ωB97M-V added for such saddles, 9 of the same cases give one, and ωB97M-V is off by a mean of 10 kJ/mol (6.3%), and most on Si2H6, whose saddle lies under its products. Its changes between like molecules are 83% off, and too few are clear for a verdict.", "from_the_separate_reactants_to_the_saddle_without_tunnelling": {"enthalpy_at_298_K_kJ_per_mol": {"ωB97M-V": 297.5, "PBE0-D3(BJ)": 288.7, "r²SCAN-D4": 288.5, "ωB97M(2)": 304.0, "CCSD(T)": 304.4}, "agreement": "The 5 values agree on its sign. They span 16 kJ/mol, or 5% of ωB97M-V's.", "its_parts_kJ_per_mol": {"ωB97M-V electronic energy": 317.2, "spin–orbit shift": 0.0, "PBE0-D3(BJ) zero-point energy": -19.9, "heating to 298 K": 0.2}, "PBE0-D3(BJ)_entropy_at_298_K_J_per_mol_K": 4, "ωB97M-V_Gibbs_energy_at_1_bar_kJ_per_mol": {"298 K": 296, "500 K": 295, "700 K": 294}, "D3(BJ)_dispersion's_part_of_PBE0's_value_kJ_per_mol": -4.3}, "saddle_in_PBE0-D3(BJ)": {"imaginary_wavenumber_cm⁻¹": 1176, "breaking": [{"bond": "C–H", "length_Å": 1.676, "order": 0.3}, {"bond": "N–C", "length_Å": 1.575, "order": 0.84}], "forming": [{"bond": "N–H", "length_Å": 1.15, "order": 0.56}], "moving_hydrogen's_intrinsic_charge_e": 0.3, "centre's_intrinsic_charge_e": 1.22, "atoms_Å": "Al 0.000 0.000 0.000; C -1.184 -1.498 0.340; H -2.223 -1.167 0.412; H -0.925 -2.037 1.255; H -1.130 -2.223 -0.479; C 1.940 -0.020 0.170; H 2.258 -0.525 1.087; H 2.379 0.980 0.167; H 2.389 -0.573 -0.661; C -0.947 3.856 0.087; C -1.324 2.421 0.384; C -0.667 1.939 1.678; C -2.793 2.137 0.231; N -0.783 1.514 -0.784; H -1.426 4.181 -0.838; H -1.301 4.502 0.892; H 0.135 3.992 -0.006; H -1.067 2.489 2.530; H -0.938 0.888 1.892; H 0.425 2.051 1.696; H -3.418 3.030 0.277; H -1.907 1.462 -1.021; H -3.159 1.392 0.944; H -0.241 2.048 -1.459"}}, "rates": {"method": "Transition-state theory for this one path, with no tunnelling or recrossing. It's capped where the step or its reverse would outrun the collisions of hard spheres 5 Å across. It's the forward rate alone, in the high-pressure limit, so a small molecule at a reactor's pressure can be far slower, and a surface far faster. The rates aren't checked against measurements, and an error of 10 kJ/mol changes one 8-fold at 300 °C. The methods share their entropies, whose error can be tenfold too, and isn't in the spread.", "200 °C": {"log10_of_the_rate_per_s": {"ωB97M-V": -19.6, "PBE0-D3(BJ)": -18.6, "r²SCAN-D4": -18.6, "ωB97M(2)": -20.3, "CCSD(T)": -20.4}, "spread_across_methods_in_powers_of_ten": 1.8, "in_ωB97M-V": {"set_by": "the saddle", "ΔH_kJ_per_mol": 298, "log10_of_the_prefactor_of_exp(−ΔH/RT)_per_s": 13.3}}, "300 °C": {"log10_of_the_rate_per_s": {"ωB97M-V": -13.8, "PBE0-D3(BJ)": -13.0, "r²SCAN-D4": -13.0, "ωB97M(2)": -14.4, "CCSD(T)": -14.4}, "spread_across_methods_in_powers_of_ten": 1.4, "in_ωB97M-V": {"set_by": "the saddle", "ΔH_kJ_per_mol": 298, "log10_of_the_prefactor_of_exp(−ΔH/RT)_per_s": 13.4}}, "400 °C": {"log10_of_the_rate_per_s": {"ωB97M-V": -9.7, "PBE0-D3(BJ)": -9.0, "r²SCAN-D4": -9.0, "ωB97M(2)": -10.2, "CCSD(T)": -10.2}, "spread_across_methods_in_powers_of_ten": 1.2, "in_ωB97M-V": {"set_by": "the saddle", "ΔH_kJ_per_mol": 298, "log10_of_the_prefactor_of_exp(−ΔH/RT)_per_s": 13.4}}}, "species": [{"species": "AlMe2(NHtBu)", "name": "(tert-butylamido)dimethylaluminium", "formula": "C6H16AlN", "spin": "singlet", "starts_relaxed": {"by the learned potential": 32, "by DFT, until clearly higher": 2}, "in_PBE0-D3(BJ)": {"bonds_to_the_centre": [{"ligand": "Me", "count": 2, "distances_Å": {"Al–C": 1.956}, "bond_order": 0.83, "relaxed_force_constant_N_per_m": 228, "ligand's_intrinsic_charge_e": -0.38}, {"ligand": "NHtBu", "count": 1, "distances_Å": {"Al–N": 1.779}, "bond_order": 0.97, "relaxed_force_constant_N_per_m": 368, "ligand's_intrinsic_charge_e": -0.36}], "angles_degrees": {"C–Al–C": [122], "C–Al–N": [114, 124]}, "centre's_charge_e": {"intrinsic": 1.13, "Bader": 2.33}, "dipole_moment_D": 0.57, "highest_filled_level_eV": -6.59, "orbital_gap_eV": 6.17, "zero_point_energy_kJ_per_mol": 550.5, "entropy_at_298_K_J_per_mol_K": 454, "strongest_harmonic_infrared_bands_[cm⁻¹,km/mol]": [[720, 121], [748, 88], [1274, 141], [3118, 97], [3129, 116]], "atoms_Å": "Al 0.000 0.000 0.000; C -1.481 -1.244 -0.288; H -2.181 -0.879 -1.044; H -2.063 -1.413 0.621; H -1.109 -2.215 -0.627; C 1.854 -0.514 -0.351; H 2.130 -1.409 0.216; H 2.572 0.269 -0.098; H 2.000 -0.764 -1.407; C -1.392 3.728 0.026; C -1.308 2.533 0.976; C -1.081 3.037 2.401; C -2.615 1.756 0.922; N -0.205 1.668 0.584; H -1.567 3.387 -0.996; H -2.199 4.407 0.310; H -0.456 4.293 0.038; H -1.885 3.705 2.720; H -1.030 2.197 3.096; H -0.140 3.589 2.467; H -3.449 2.395 1.216; H -2.811 1.388 -0.088; H -2.588 0.900 1.599; H 0.668 2.175 0.660"}}, {"species": "AlMe2(NH2)", "name": "amidodimethylaluminium", "formula": "C2H8AlN", "spin": "singlet", "starts_relaxed": {"by the learned potential": 24, "by DFT, until clearly higher": 1}, "in_PBE0-D3(BJ)": {"bonds_to_the_centre": [{"ligand": "Me", "count": 2, "distances_Å": {"Al–C": 1.953}, "bond_order": 0.82, "relaxed_force_constant_N_per_m": 231, "ligand's_intrinsic_charge_e": -0.39}, {"ligand": "NH2", "count": 1, "distances_Å": {"Al–N": 1.774}, "bond_order": 0.97, "relaxed_force_constant_N_per_m": 379, "ligand's_intrinsic_charge_e": -0.4}], "angles_degrees": {"C–Al–C": [123], "C–Al–N": [118]}, "centre's_charge_e": {"intrinsic": 1.19, "Bader": 2.34}, "dipole_moment_D": 0.49, "highest_filled_level_eV": -7.24, "orbital_gap_eV": 6.79, "zero_point_energy_kJ_per_mol": 253.9, "entropy_at_298_K_J_per_mol_K": 344, "strongest_harmonic_infrared_bands_[cm⁻¹,km/mol]": [[419, 156], [757, 184], [838, 182], [1221, 59], [1567, 54]], "atoms_Å": "Al 0.000 0.000 0.000; C -0.128 -1.938 0.197; H -0.367 -2.213 1.229; H -0.928 -2.350 -0.425; H 0.798 -2.453 -0.071; C -1.532 1.200 0.164; H -1.250 2.255 0.125; H -2.255 1.025 -0.638; H -2.068 1.035 1.103; N 1.590 0.707 -0.344; H 2.445 0.187 -0.453; H 1.775 1.691 -0.452"}}, {"species": "Me2C=CH2", "name": "isobutene", "formula": "C4H8", "smiles": "C=C(C)C", "spin": "singlet"}], "run_times": ["search over shapes, conformers and spins, with the learned potential OrbMol-v2, 3 runs (12 to 24 atoms): 18 to 206 s each on 4 vCPUs (AMD EPYC, Intel Xeon).", "PBE0-D3(BJ) relaxations and vibrations, in the DFT code (24 atoms): 228 s on 8 vCPUs (AMD EPYC).", "single points in four functionals, with PBE0's charges and bond orders, in the DFT code, 2 runs (24 atoms): 147 to 171 s each on 8 vCPUs (AMD EPYC).", "PBE0-D3(BJ) relaxations and vibrations, in the DFT code, 2 runs (12 atoms): 16 to 25 s each on 4 vCPUs (AMD EPYC).", "single points in four functionals, with PBE0's charges and bond orders, in the DFT code, 2 runs (12 atoms): 47 to 53 s each on 4 vCPUs (AMD EPYC).", "CCSD(T) in a triple-zeta basis, and MP2 in a quadruple-zeta one, in the DFT code, 2 runs (24 atoms): 323 to 361 s each on 32 vCPUs (AMD EPYC).", "CCSD(T) in a triple-zeta basis, and MP2 in a quadruple-zeta one, in the DFT code, 2 runs (12 atoms): 16 to 18 s each on 8 vCPUs (AMD EPYC).", "search for the saddle point, with the learned potential OrbMol-v2 (24 atoms): 828 s on 4 vCPUs (AMD EPYC).", "PBE0-D3(BJ) saddle search and vibrations, in the DFT code (24 atoms): 131 s on 8 vCPUs (AMD EPYC)."]}